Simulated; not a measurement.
{"material": "amorphous SiO₂/largely crystalline HfO₂ with an oxide layer of 50% Dy and 50% Ta", "family": "dipole layers between amorphous silica and largely crystalline hafnia", "design": {"dopant": "Ta", "codopant": "Dy", "share": 50}, "added_cations_1e14_per_cm2": {"Dy": 3.63, "Ta": 3.63}, "method": "Learned potentials made this structure. NEP89 quenched the two films, and PET-MAD relaxed them, and then, with every mass set to 25 u, melted the middle of the stack at 5000 K, held it at 3200 K for 4.5 ps, cooled it to 1400 K in 9 ps and then to 100 K, and relaxed it. r²SCAN in our DFT code at 500 eV (PAW, Γ point, dipole correction) then relaxed it for up to 12 steps, towards 0.12 eV/Å. Atoms tagged 0 stayed where the potentials put them, and those tagged 2 moved as one body. The undoped stacks' and crystalline oxides' values were calculated beforehand in our DFT code, with the same PAW files. A threshold shift is the vacuum step of a blank, which is the same stack with a layer of HfO₂, less this stack's. The learned potential is poor for open 4f shells, so it melted Y in place of Dy, and only the DFT relaxation tells the two apart. There Dy is trivalent, with its 4f electrons held in the core, so their levels are left out of the gap.", "check_against_measurements": "This method missed its check: for six elements, differences between mean shifts were 0.32 V off, where 0.25 was allowed and predicting no change gives 0.44. That supports a large change's direction, and not its size. The other quantities are unchecked. Measured with Dy alone, in other stacks: about −0.25 V from a 1 nm cap, of which an unknown share reached the interface (Van Elshocht et al., Journal of Vacuum Science and Technology B 27, 209, 2009).", "limits": "There is no silicon channel, gate metal or fixed charge, and the layer was put at the interface by hand. The potentials have no explicit long-range electrostatics. PET-MAD's energies favour large dipoles more than r²SCAN's do, so it probably exaggerates differences between layers. The slab's free faces can set its gap. The melt's height is fixed by an assumed volume for each oxide, which the added thickness mostly repeats.", "note": "This is one small glass. Its step scatters from glass to glass by 0.6 to 1.2 V, depending on the layer, so only the mean of many is a prediction. A state's shares are as our DFT code divides it among the atoms, and another division would give other shares.", "caution": "Some of these results are doubtful; see the notes after them.", "zero_of_the_shifts": "The blank only adds HfO₂ to HfO₂, which should shift nothing, yet its vacuum step lies 0.26 ± 0.05 V from that of the stack with no layer, for an unknown cause. So the zero of these shifts is unsure by about that much, and those from the blank were mostly more negative than the measured ones. This layer's mean shift is negative from the blank and positive from the stack with no layer, so the calculation doesn't show which way it moves a threshold.", "threshold_shift_of_all_cells_V": {"mean": -0.116, "standard_error": 0.074, "cells": 128, "mean_from_the_stack_with_no_layer": 0.149}, "r2SCAN": {"vacuum_step_hafnia_less_silica_eV": -1.164, "slab_gap_eV": 3.867, "highest_filled_state_shares": {"O": 0.96, "Si": 0.02, "Hf": 0.01, "Ta": 0.0, "Dy": 0.01}, "lowest_empty_state_shares": {"O": 0.38, "Si": 0.01, "Hf": 0.06, "Ta": 0.54, "Dy": 0.02}, "threshold_shift_V": -0.407, "largest_force_left_eV_per_angstrom": 0.088, "dopants": {"Dy": {"effective_coordination_number": 5.43, "oxygen_bond_angstrom": 2.285, "share_of_its_oxygens_on_Si": 0.5, "share_of_its_oxygens_on_Hf": 0.44}, "Ta": {"effective_coordination_number": 5.21, "oxygen_bond_angstrom": 1.944, "share_of_its_oxygens_on_Si": 0.25, "share_of_its_oxygens_on_Hf": 0.65}}, "Si_O_Si_bridges": 43, "oxygens_on_one_Si": 10, "O_O_bonds": 0}, "structure_from_the_learned_potentials": {"cell_angstrom": [10.5, 10.5, 29.0], "elements": "O Si Si O O Si Si O O Si O O O O O O Si Si O O O O O Si O O O O O Si O O Si Si Si O O O O O Si O Si O O Si O Si O O O O O O Si Si Si O Si O Si O O O O O Si Si Si O O O O O O O Hf O O Hf Hf O Hf O Hf O O Hf O O O Hf O O Hf O Hf O O Hf O O O O Hf O O O Hf Hf O O O Hf O Hf O Hf O O O Hf O Hf O Hf O O O Hf O O Hf O O Hf O Hf O O O Hf O O O O O O Ta O O O O O Dy O O Dy O Ta O O O Dy O Ta Dy Ta", "tags": "011101101001001000001100111100000101100011010011010001100011010011011000122121121211212112122221111211222212211222212111211221121211122122112122111111111111111111111111", "positions_angstrom": [[3.617, 1.126, 7.217], [10.128, 0.68, 11.722], [7.458, 0.777, 13.21], [7.424, 0.71, 9.659], [2.63, 7.328, 5.391], [7.387, 5.933, 11.548], [3.592, 1.554, 11.174], [6.095, 4.151, 5.628], [6.072, 6.44, 17.8], [1.507, 3.139, 6.013], [9.418, 0.23, 5.845], [1.885, 8.406, 9.705], [2.141, 4.634, 5.774], [0.182, 6.115, 5.836], [4.998, 0.85, 10.69], [10.441, 2.784, 5.681], [6.279, 2.517, 5.818], [1.749, 6.162, 6.167], [7.219, 9.412, 6.696], [8.988, 1.961, 7.767], [2.967, 0.766, 12.41], [0.442, 1.815, 12.504], [2.459, 2.173, 5.117], [8.832, 9.543, 6.797], [6.591, 5.097, 12.718], [4.311, 8.072, 11.02], [1.895, 7.828, 12.258], [3.624, 5.952, 12.638], [9.32, 8.074, 6.401], [2.61, 7.685, 8.486], [4.846, 8.746, 6.158], [6.202, 2.205, 7.417], [6.778, 5.261, 6.618], [0.989, 8.381, 10.998], [9.443, 6.507, 6.772], [9.838, 1.256, 10.224], [6.979, 1.871, 12.106], [1.699, 2.822, 7.608], [9.465, 6.393, 8.404], [7.808, 2.2, 5.366], [5.488, 9.11, 14.204], [6.285, 6.544, 10.533], [3.26, 8.761, 5.934], [0.607, 4.919, 10.188], [5.09, 1.649, 5.101], [9.194, 1.832, 6.143], [2.731, 1.656, 9.732], [3.555, 7.516, 12.372], [9.324, 9.931, 8.296], [6.251, 3.031, 9.978], [3.969, 6.852, 8.8], [2.619, 8.9, 7.412], [6.53, 4.688, 8.118], [4.165, 8.455, 13.541], [6.433, 1.561, 10.614], [3.077, 2.262, 8.244], [6.088, 8.315, 7.064], [6.265, 6.781, 6.573], [9.912, 5.927, 9.928], [3.716, 3.141, 11.574], [3.602, 1.123, 5.586], [7.662, 1.504, 14.624], [8.343, 5.433, 6.274], [1.749, 6.509, 7.774], [8.559, 5.325, 10.641], [0.418, 9.775, 11.5], [5.746, 3.326, 8.495], [8.895, 0.862, 8.975], [5.166, 7.446, 9.786], [5.972, 8.356, 8.696], [3.092, 10.142, 5.084], [4.138, 3.494, 8.345], [8.188, 6.854, 12.713], [0.237, 7.915, 21.893], [0.286, 9.666, 23.848], [6.554, 7.954, 14.566], [1.652, 9.664, 22.373], [6.71, 9.888, 20.164], [4.452, 3.077, 19.273], [6.9, 2.658, 22.391], [0.635, 7.625, 19.771], [5.489, 0.912, 21.903], [10.387, 2.797, 17.375], [5.264, 8.894, 18.174], [9.492, 4.409, 23.483], [0.364, 5.041, 13.38], [8.344, 9.662, 23.913], [9.102, 4.549, 20.131], [5.918, 3.89, 17.225], [8.012, 4.408, 22.104], [10.459, 4.865, 16.736], [6.9, 6.159, 22.391], [3.087, 9.662, 23.907], [8.346, 6.162, 23.913], [1.651, 2.664, 22.37], [8.25, 7.965, 18.201], [6.667, 7.984, 19.263], [2.179, 3.236, 17.753], [1.974, 2.438, 20.325], [6.904, 9.66, 22.386], [1.36, 9.476, 20.238], [2.459, 9.642, 17.67], [5.53, 2.658, 23.863], [5.485, 4.407, 21.905], [1.65, 6.164, 22.372], [2.766, 7.915, 22.089], [7.768, 4.4, 15.109], [8.015, 7.91, 22.099], [9.49, 7.911, 23.483], [5.954, 4.576, 19.15], [6.764, 6.126, 20.288], [5.486, 7.903, 21.904], [8.345, 2.658, 23.916], [9.492, 0.911, 23.482], [5.531, 6.156, 23.863], [2.434, 4.163, 19.456], [0.235, 4.413, 21.891], [5.71, 1.171, 19.71], [2.443, 3.398, 13.862], [3.249, 1.194, 16.26], [0.288, 2.664, 23.848], [4.076, 2.844, 16.976], [6.953, 2.871, 20.145], [4.233, 4.412, 23.485], [5.53, 9.66, 23.854], [1.314, 4.55, 15.135], [1.798, 6.11, 20.183], [2.769, 0.912, 22.087], [0.598, 2.626, 15.52], [4.234, 7.911, 23.485], [0.394, 7.561, 17.752], [3.959, 5.36, 18.536], [1.847, 0.647, 19.32], [2.765, 4.416, 22.089], [0.286, 6.162, 23.849], [1.653, 8.315, 16.285], [0.24, 0.918, 21.891], [4.235, 0.911, 23.483], [8.131, 4.834, 18.416], [5.26, 2.749, 15.142], [8.017, 0.91, 22.096], [9.157, 6.331, 17.395], [3.088, 2.663, 23.9], [3.088, 6.165, 23.904], [3.879, 0.475, 19.245], [3.568, 7.574, 16.422], [0.134, 3.833, 19.225], [0.382, 1.051, 18.155], [7.096, 2.862, 15.873], [8.844, 0.178, 12.605], [8.421, 2.412, 17.128], [8.824, 6.767, 15.385], [9.585, 6.404, 19.889], [10.26, 7.316, 10.858], [10.428, 7.115, 13.566], [6.308, 10.141, 13.264], [5.488, 5.729, 15.051], [4.518, 4.128, 13.457], [1.292, 6.672, 15.177], [4.536, 6.06, 16.739], [5.593, 1.221, 17.601], [3.362, 4.65, 15.984], [4.984, 9.832, 15.54], [1.875, 1.118, 14.307], [1.088, 9.517, 14.893], [7.252, 6.197, 14.381], [1.423, 3.748, 11.849], [4.298, 10.191, 17.273]]}, "structure_after_r2SCAN": {"cell_angstrom": [10.5, 10.5, 29.0], "elements": "O Si Si O O Si Si O O Si O O O O O O Si Si O O O O O Si O O O O O Si O O Si Si Si O O O O O Si O Si O O Si O Si O O O O O O Si Si Si O Si O Si O O O O O Si Si Si O O O O O O O Hf O O Hf Hf O Hf O Hf O O Hf O O O Hf O O Hf O Hf O O Hf O O O O Hf O O O Hf Hf O O O Hf O Hf O Hf O O O Hf O Hf O Hf O O O Hf O O Hf O O Hf O Hf O O O Hf O O O O O O Ta O O O O O Dy O O Dy O Ta O O O Dy O Ta Dy Ta", "tags": "011101101001001000001100111100000101100011010011010001100011010011011000122121121211212112122221111211222212211222212111211221121211122122112122111111111111111111111111", "positions_angstrom": [[3.617, 1.126, 7.217], [10.099, 0.627, 11.687], [7.402, 0.666, 13.135], [7.418, 0.693, 9.632], [2.63, 7.328, 5.391], [7.379, 5.848, 11.458], [3.574, 1.481, 11.114], [6.095, 4.151, 5.628], [6.04, 6.387, 17.637], [1.507, 3.139, 6.013], [9.418, 0.23, 5.845], [1.869, 8.404, 9.69], [2.141, 4.634, 5.774], [0.182, 6.115, 5.836], [4.972, 0.799, 10.59], [10.441, 2.784, 5.681], [6.279, 2.517, 5.818], [1.749, 6.162, 6.167], [7.219, 9.412, 6.696], [8.988, 1.961, 7.767], [2.937, 0.689, 12.333], [0.408, 1.752, 12.479], [2.459, 2.173, 5.117], [8.832, 9.543, 6.797], [6.581, 4.995, 12.602], [4.326, 8.049, 11.003], [1.888, 7.778, 12.215], [3.599, 5.875, 12.522], [9.32, 8.074, 6.401], [2.61, 7.685, 8.486], [4.846, 8.746, 6.158], [6.202, 2.205, 7.417], [6.778, 5.261, 6.618], [0.974, 8.341, 10.975], [9.443, 6.507, 6.772], [9.839, 1.247, 10.206], [6.903, 1.8, 12.084], [1.699, 2.822, 7.608], [9.465, 6.393, 8.404], [7.808, 2.2, 5.366], [5.495, 9.001, 14.111], [6.29, 6.496, 10.463], [3.26, 8.761, 5.934], [0.623, 4.868, 10.114], [5.09, 1.649, 5.101], [9.194, 1.832, 6.143], [2.69, 1.629, 9.7], [3.536, 7.446, 12.314], [9.324, 9.931, 8.296], [6.245, 3.011, 9.974], [3.969, 6.852, 8.8], [2.619, 8.9, 7.412], [6.53, 4.688, 8.118], [4.148, 8.343, 13.507], [6.402, 1.523, 10.573], [3.077, 2.262, 8.244], [6.088, 8.315, 7.064], [6.265, 6.781, 6.573], [9.919, 5.868, 9.894], [3.718, 3.062, 11.511], [3.602, 1.123, 5.586], [7.59, 1.34, 14.573], [8.343, 5.433, 6.274], [1.749, 6.509, 7.774], [8.565, 5.238, 10.574], [0.38, 9.718, 11.476], [5.746, 3.326, 8.495], [8.889, 0.858, 8.964], [5.173, 7.43, 9.768], [5.972, 8.356, 8.696], [3.092, 10.142, 5.084], [4.138, 3.494, 8.345], [8.159, 6.787, 12.613], [0.189, 7.878, 21.699], [0.238, 9.63, 23.654], [6.557, 7.856, 14.515], [1.603, 9.628, 22.179], [6.682, 9.849, 19.984], [4.409, 3.032, 19.115], [6.852, 2.621, 22.198], [0.599, 7.595, 19.589], [5.441, 0.876, 21.709], [10.321, 2.727, 17.222], [5.24, 8.847, 18.012], [9.444, 4.372, 23.29], [0.36, 4.968, 13.246], [8.296, 9.626, 23.719], [9.052, 4.488, 19.953], [5.876, 3.839, 17.075], [7.964, 4.371, 21.911], [10.435, 4.803, 16.609], [6.852, 6.122, 22.197], [3.039, 9.626, 23.714], [8.298, 6.125, 23.719], [1.603, 2.627, 22.176], [8.222, 7.922, 18.04], [6.641, 7.945, 19.092], [2.132, 3.205, 17.576], [1.934, 2.393, 20.138], [6.855, 9.623, 22.193], [1.338, 9.442, 20.051], [2.442, 9.584, 17.503], [5.482, 2.621, 23.67], [5.437, 4.371, 21.711], [1.602, 6.128, 22.179], [2.718, 7.878, 21.895], [7.721, 4.267, 14.973], [7.967, 7.873, 21.906], [9.442, 7.874, 23.289], [5.912, 4.535, 18.987], [6.733, 6.086, 20.106], [5.438, 7.867, 21.71], [8.297, 2.621, 23.723], [9.444, 0.875, 23.288], [5.483, 6.12, 23.67], [2.388, 4.123, 19.279], [0.187, 4.377, 21.698], [5.692, 1.131, 19.531], [2.416, 3.316, 13.758], [3.201, 1.146, 16.129], [0.239, 2.627, 23.655], [4.032, 2.796, 16.826], [6.916, 2.834, 19.968], [4.185, 4.375, 23.291], [5.482, 9.624, 23.66], [1.282, 4.482, 15.011], [1.763, 6.081, 19.985], [2.721, 0.876, 21.893], [0.533, 2.566, 15.373], [4.186, 7.874, 23.291], [0.364, 7.52, 17.581], [3.916, 5.3, 18.357], [1.826, 0.609, 19.132], [2.716, 4.38, 21.895], [0.238, 6.125, 23.656], [1.627, 8.256, 16.13], [0.192, 0.881, 21.697], [4.187, 0.874, 23.29], [8.092, 4.776, 18.244], [5.211, 2.668, 15.012], [7.969, 0.874, 21.903], [9.146, 6.278, 17.266], [3.04, 2.627, 23.706], [3.04, 6.128, 23.711], [3.867, 0.439, 19.058], [3.549, 7.524, 16.262], [0.082, 3.759, 19.061], [0.348, 0.99, 17.983], [7.039, 2.746, 15.775], [8.8, 0.117, 12.523], [8.362, 2.325, 17.04], [8.807, 6.648, 15.251], [9.575, 6.332, 19.678], [10.267, 7.246, 10.845], [10.388, 7.034, 13.454], [6.296, 9.99, 13.113], [5.466, 5.633, 14.907], [4.486, 4.054, 13.368], [1.258, 6.599, 15.058], [4.509, 6.004, 16.574], [5.58, 1.182, 17.425], [3.334, 4.599, 15.818], [5.002, 9.808, 15.4], [1.82, 1.056, 14.223], [1.057, 9.443, 14.742], [7.23, 6.087, 14.263], [1.414, 3.645, 11.748], [4.273, 10.142, 17.114]]}, "notes_on_the_results": {"known_limit": "Where our DFT code holds a lanthanide's 4f shell in the core, it uses pslibrary's PAW files with an added f projector. That projector was set by agreement with VASP, so a repeat in VASP isn't wholly independent. "}, "run_times": ["melt and quench of 2 cells with the learned potential PET-MAD, 64 runs (168 atoms): 2,017 to 6,355 s each on 4 vCPUs (AMD EPYC, Intel Xeon).", "r²SCAN relaxation in our DFT code, 128 runs (168 atoms): 111 to 1,017 s each on 16 vCPUs (AMD EPYC, Intel Xeon).", "HSE06 single point in our DFT code, 4 runs (168 atoms): 610 to 1,222 s each on 16 vCPUs (AMD EPYC, Intel Xeon)."]}